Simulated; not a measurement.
{"formula": "Cu2CdGeTeS3", "space_group": "Cm", "property": "point defect", "of": {"defect": "N on Te's site"}, "method": {"name": "r²SCAN supercell at one k-point, searched from several starting structures in PBEsol, corrected for its size, and set against HSE06's band edges", "program": "VASP 6.6.1, with our DFT code for the band edges and the permittivity, and pydefect 0.10.1 for the correction", "known_error": "Twenty-four acceptors' levels were 0.26 eV from measured ones on average, and mostly too deep; formation energies were 0.5 eV off for Schottky and Frenkel pairs, nearly all in halides, and a like calculation of neutral oxygen vacancies was 0.8 eV off."}, "notes": ["Charges from +1 to −1 were calculated, in a supercell of 48 atoms whose images lie 10.4 Å apart. There, at one mean-value k-point, away from Γ, VASP relaxed eight defect structures with PBEsol, and then, with r²SCAN, the best at each charge that the defect held. A relaxation stops, often at its first step in the second functional, once it is predicted to gain under 4 meV more in the first or 8 meV in the second, and that gain is counted. One that runs out of steps may have up to 50 meV left. The size correction (after Kumagai and Oba) uses a static permittivity of 11.2 to 11.7 by axis, from our DFT code's perturbation theory with r²SCAN. That functional gives this crystal a direct gap of only 0.50 eV, so the permittivity is a rough one, from a coarse k-mesh that avoids the points of high symmetry.", "N₂ is taken as no richer than at 1000 K and 1 bar, and all else is at 0 K.", "Only the nearest neighbours are listed, so longer bonds may be left out.", "The remaining notes are on the crystal's structure and ground state.", "r²SCAN puts Cu's and Ag's filled d levels too high, so such a compound's gap is typically 0.6 to 1.1 eV too narrow, and can close."], "caution": "Some of these results are doubtful; see the notes after them.", "values": {"host_band_gap_eV": 1.2, "stable_charges": [0, -1], "transition_levels": [{"charges": "0/-1", "above_valence_band_eV": 0.05, "below_conduction_band_eV": 1.15, "kind": "shallow acceptor"}], "formation_energy_with_fermi_level_at_valence_band_top_eV": {"0": 3.21, "-1": 3.26}, "formation_energy_with_fermi_level_in_mid_gap_eV": 2.66, "growth_for_these_energies": {"favours_the_defect": "most", "chemical_potentials_from_elements_at_0_K_eV": {"N": -1.03, "Te": -0.13}, "in_equilibrium_with": ["the phases into which the crystal would decompose, in its place", "elemental Ge", "N₂ gas at 1000 K and 1 bar", "solid GeTe from Alexandria"]}}, "structure": {"cell": {"a": 8.033, "b": 7.992, "c": 6.672, "beta": 125.58}, "sites": [["Cu", "4b", 0, 0.2234, 0], ["Cd", "2a", 0.4881, 0, 0.4547], ["Ge", "2a", 0.9656, 0, 0.4669], ["Te", "2a", 0.3575, 0, 0.7596], ["S", "2a", 0.8784, 0, 0.7346], ["S", "4b", 0.3474, 0.2754, 0.2073]], "relaxed_in": "r²SCAN", "starting_structure": "a calculated one from the Open Quantum Materials Database"}, "ground_state": {"method": "r²SCAN", "program": "our DFT code", "energy_above_hull_meV_per_atom": 41, "magnetic_order": "none"}, "notes_on_the_results": {"notes": ["Aligned by the mean electrostatic potential, HSE06's valence-band top lies 0.57 eV below r²SCAN's, and its conduction-band bottom 0.12 eV above r²SCAN's, whose gap is 0.52 eV with the supercell's settings. These values leave out spin–orbit coupling, which hardly changes the ground state's gap. Unless it is said below, a deep level stays put while those edges move, so its depth changes by that edge's shift.", "The level (0/−1) is shallow: no deeper state of its hole was found by a search that began in PBEsol, and a hydrogen-like model with a calculated band mass of 0.5 free-electron masses binds it by roughly 0.052 eV.", "At a charge of −1, it has 1 Ge at 1.84 Å, 2 Cu at 1.99 Å and 1 Cd at 2.23 Å, where Te had 1 Ge at 2.56 Å, 2 Cu at 2.58 Å and 1 Cd at 2.78 Å, and lies 0.3 Å off the site, and 2 Cu atoms have moved 0.7 Å towards the defect's site.", "These energies put the crystal 41 meV per atom above its competing phases of other formulas, so it is taken as level with them, which narrows the chemical potentials' range or fixes them."]}, "run_times": {"this_property": ["Our DFT code, r²SCAN single point (8 atoms, 60 k-points): 6 s on 4 vCPUs (AMD EPYC).", "Our DFT code, HSE06 single point with band energies (8 atoms, 80 k-points, bands at 1 k-point): 44 s on 16 vCPUs (AMD EPYC).", "Our DFT code, r²SCAN single point with band energies (8 atoms, 5×5×5 k-mesh, bands at 4 k-points): 11 s on 4 vCPUs (AMD EPYC).", "Our DFT code, r²SCAN DFPT permittivity and Born charges with their ground state (8 atoms, 48 k-points): 69 s on 16 vCPUs (AMD EPYC).", "Our DFT code, r²SCAN DFPT Γ-point phonons with their ground state (8 atoms, 48 k-points): 9.9 min on 16 vCPUs (AMD EPYC).", "pydefect, finite-size charge corrections, 7 runs: 1 to 2 s each on 4 vCPUs (AMD EPYC), summing to 13 s.", "Its runs, timed or not, include those on the perfect crystal, and any on an element, but not those behind its hull of competing phases."]}}